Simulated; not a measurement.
{"series": "Capture at the levels of Mg_Hf–Ti_Hf in Hf₀.₅Zr₀.₅O₂ in hafnia's polar orthorhombic form, with Hf and Zr in alternate (001) planes", "what_changes": "the charge", "about": "These values are gathered from the members' own records, and the series may have further members that aren't given here. A pair of members is compared in the methods that have both. The methods disagree on it if two put it in opposite orders, each by more than any stated margin, and it's otherwise too close to tell if one is within that margin. Signs are counted likewise. A percentage is null where the mean size is within the margin. Agreement between methods doesn't show that they're right.", "quantities": [{"quantity": "the level above the valence band, in eV", "methods_and_checks": ["DFT, in supercells of 120 to 224 sites, with the screened hybrid HSE06, r²SCAN with 1/ε∞ of exact exchange (DD-r²SCAN), the middle-range hybrid HISS and plain r²SCAN. Each has its own band edges and its own curves, along the line between the two charges' minima. A small v is a vacancy. HSE06's levels passed their lab check, missing 55 measured ones, mostly in Si, Ge and GaN, by 0.13 eV on average (10% of the gap), while HISS's and r²SCAN's failed it. HSE06's differences within a host missed by 0.14 eV, nearly their own mean size, its only three in oxides were about 0.4 eV too shallow, and no gate oxide or silicon nitride was checked."], "members": [{"member": "(0/-1)", "note": "-1 is never the stable charge. Its own record has further notes. Its 0 is a form that was reached from a neighbouring charge, 0.55 eV (10% of the gap) under the search's, and other members may have such a form uncounted."}, {"member": "(-1/-2)", "note": "-1 is never the stable charge.", "HSE06": 1.08, "DD-r²SCAN": 1.51, "HISS": 1.67, "r²SCAN": 0.38}, {"member": "(-2/-3)", "note": "Its own record has further notes.", "HSE06": 4.16, "DD-r²SCAN": 4.44, "HISS": 4.37, "r²SCAN": 3.72}]}, {"quantity": "the mean of the two charges' relaxation energies, in eV"}, {"quantity": "the classical barrier to capturing an electron, in eV, where the level is in the gap and the curves give one under 2.5", "methods_and_checks": ["DFT, in supercells of 120 to 224 sites, with the screened hybrid HSE06, r²SCAN with 1/ε∞ of exact exchange (DD-r²SCAN), the middle-range hybrid HISS and plain r²SCAN. Each has its own band edges and its own curves, along the line between the two charges' minima. A small v is a vacancy. These missed their lab check: half of 16 in HSE06 were 0.12 to 2.3 eV where the measured activation energy is under 0.09, so a high one doesn't show that the real capture is slow."], "members": [{"member": "(0/-1)", "note": "-1 is never the stable charge. Its own record has further notes. Its 0 is a form that was reached from a neighbouring charge, 0.55 eV (10% of the gap) under the search's, and other members may have such a form uncounted. HSE06's and HISS's rest on an extended curve. In r²SCAN the carrier moves to other atoms on the way to the conduction band, and the curves follow it.", "HSE06": 0.0}, {"member": "(-1/-2)", "note": "-1 is never the stable charge."}, {"member": "(-2/-3)", "note": "Its own record has further notes.", "HSE06": 0.02}]}, {"quantity": "the classical barrier to capturing a hole, in eV, where the level is in the gap and the curves give one under 2.5", "methods_and_checks": ["DFT, in supercells of 120 to 224 sites, with the screened hybrid HSE06, r²SCAN with 1/ε∞ of exact exchange (DD-r²SCAN), the middle-range hybrid HISS and plain r²SCAN. Each has its own band edges and its own curves, along the line between the two charges' minima. A small v is a vacancy. These missed their lab check: half of 16 in HSE06 were 0.12 to 2.3 eV where the measured activation energy is under 0.09, so a high one doesn't show that the real capture is slow."], "members": [{"member": "(0/-1)", "note": "-1 is never the stable charge. Its own record has further notes. Its 0 is a form that was reached from a neighbouring charge, 0.55 eV (10% of the gap) under the search's, and other members may have such a form uncounted."}, {"member": "(-1/-2)", "note": "-1 is never the stable charge. HSE06's, DD-r²SCAN's, HISS's and r²SCAN's rest on an extended curve.", "DD-r²SCAN": 0.0, "HISS": 0.0, "r²SCAN": 0.07}, {"member": "(-2/-3)", "note": "Its own record has further notes. HSE06's is over 2.5."}]}]}